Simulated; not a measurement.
{"formula": "Rh3Pb2Se2", "space_group": "R-3m", "property": "relaxed structure and formation energy", "method": {"name": "r²SCAN", "program": "dft", "known_error": "On compounds other than oxides and halides in our tests, it missed measured formation enthalpies by 0.06 eV per atom and volumes by 1.6% on average. Its competing phases and elements may have used any of our builds. Put on one zero, their energies agreed within 0.13 meV per atom in nine of ten, but about one magnetic run in fifty ended in another state."}, "notes": ["A learned potential took the relaxation's first steps, and DFT finished it. No distortion of lower symmetry was looked for, except any that an order of spins or orbitals brings, so the crystal may be unstable against one.", "The values with spin–orbit coupling rest on a further run, with no atom moved. All the others leave it out. In our tests on four compounds of Pb, formation energies lay 0.12 eV per atom below measured enthalpies on average without the coupling, and 0.03 below with it.", "The hull is built from a list of measured and predicted phases of these elements, in the same method. Most of those were relaxed by a learned potential and then loosely by DFT, which in a few left the potential's cell as it was.", "In our tests the cohesive energies of 22 transition metals missed by 0.4 eV per atom on average, and a compound carries its elements' errors in proportion.", "Without spin–orbit coupling, which lowers free atoms of Tl, Pb, Bi and Po, the cohesive energy is too high.", "The states at the Fermi level are averaged over about 0.1 eV.", "A label such as Pb1 counts that element's sites, in the structure's order.", "The formation energy is relative to fcc Rh, fcc Pb and trigonal Se.", "Our list of phases has no other structure of this formula, so none was compared."], "structure": {"cell": {"a": 5.766, "c": 14.632}, "sites": [["Rh", "9d", 0.5, 0, 0.5], ["Pb", "3a", 0, 0, 0], ["Pb", "3b", 0, 0, 0.5], ["Se", "6c", 0, 0, 0.2872]], "relaxed_in": "r²SCAN", "before_relaxation": {"source": "a calculated one from the Materials Project", "space_group": "R-3m", "cell": {"a": 5.769, "c": 14.673}, "sites": [["Rh", "9d", 0.5, 0, 0.5], ["Pb", "3a", 0, 0, 0], ["Pb", "3b", 0, 0, 0.5], ["Se", "6c", 0, 0, 0.2869]]}}, "values": {"formation_energy_eV_per_atom": -0.388, "energy_above_hull_meV_per_atom": 0, "cohesive_energy_eV_per_atom": 4.25, "band_gap_eV": 0.0, "states_at_fermi_level_per_eV_per_atom": 0.41, "unenhanced_sommerfeld_coefficient_mJ_per_K2_per_mol_of_atoms": 0.97, "density_g_per_cm3": 10.42, "volume_Å3_per_atom": 20.06, "magnetic_order": "none", "formation_energy_with_spin_orbit_eV_per_atom": -0.352, "band_gap_with_spin_orbit_eV": 0.0, "states_at_fermi_level_with_spin_orbit_per_eV_per_atom": 0.43, "dimensions_of_bonding": 3, "is_polar": false, "nearest_neighbours_Å": {"Rh–Se": 2.43, "Rh–Pb": 2.88}, "neighbours": {"Rh": "2 Se at 2.43 Å (180° apart), 4 Rh at 2.88 Å and 4 Pb (2 at 2.88 and 2 at 2.95 Å)", "Pb1": "6 Rh at 2.95 Å and 6 Se at 3.40 Å", "Pb2": "6 Rh at 2.88 Å and 2 Se at 3.11 Å", "Se": "3 Rh at 2.43 Å and 4 Pb (1 at 3.11 and 3 at 3.40 Å) [distorted SeRh₃ trigonal pyramid]"}, "lowest_mixture_of_other_formulas": [{"formula": "PbSe", "space_group": "Fm-3m", "share_of_atoms": 0.571, "formation_energy_eV_per_atom": -0.676, "structure_is_from": "the Materials Project"}, {"formula": "Rh", "share_of_atoms": 0.429}], "energy_above_that_mixture_meV_per_atom": -2}, "measured": ["The measured melting point is 1121 K, by differential thermal analysis (Anusca, thesis, 2008).", "Measured: density 10.63 g/cm³ (experimental density).", "Measured: density 10.76 g/cm³ (calculated from X-ray cell).", "Measured: density 10.76 g/cm³ (X-ray density)."], "notes_on_the_results": {"notes": ["Through its 6 Se, Pb1 shares edges with 6 Pb, and corners with 6 Pb (Pb–Se–Pb 79°). Through its 2 Se, Pb2 shares corners with 6 Pb (Pb–Se–Pb 79°). That count leaves out Rh.", "The relaxed crystal is itself among the listed phases, one from the Materials Project, and the Materials Project or the COD lists a sample in its space group.", "No lower state came from starting with parallel or opposed spins."]}, "run_times": {"relaxation_and_ground_state": ["r²SCAN single point, 8 runs: from 7 s to 15 s (both of those: 7 atoms, 6×6×6 k-mesh, spin-polarised, light settings) on 4 vCPUs (AMD EPYC), summing to 85 s.", "r²SCAN single point, 3 runs (14 atoms, 108 k-points, spin-polarised, light settings): 11 to 15 s each on 16 vCPUs (AMD EPYC), summing to 38 s.", "r²SCAN relaxation (7 atoms, 320 k-points, 5 steps): 13 s on 4 vCPUs (AMD EPYC).", "r²SCAN single point with band energies (7 atoms, 7×7×7 k-mesh, bands at 189 k-points): 28 s on 4 vCPUs (AMD EPYC).", "r²SCAN single point with density of states (7 atoms, 5×5×5 k-mesh, 10×10×10 k-mesh for the density of states): 16 s on 4 vCPUs (AMD EPYC).", "r²SCAN+SOC single point with density of states (7 atoms, 5×5×5 k-mesh, 10×10×10 k-mesh for the density of states): 13 s on 16 vCPUs (AMD EPYC).", "Together these used 23 vCPU-minutes."]}}